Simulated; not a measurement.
{"formula": "Y2Pt4Al3Ge", "space_group": "P-4m2", "property": "plasma frequency and Fermi velocity", "method": {"name": "r²SCAN", "program": "The DFT code and BoltzTraP2 26.3.1", "known_error": "In our tests on 28 metals, its plasma frequencies missed the measured ones by 13% in the median and were mostly too high, most of all in the magnets Fe and FeSn, at 1.7 and 2.6 times the measured."}, "notes": ["BoltzTraP2 interpolated the bands from 276 irreducible k-points. The sums over the Fermi surface are at 300 K, without spin–orbit coupling. The plasma frequency is Drude's, unscreened. All electrons are taken to have one mean free path λ, which isn't calculated. Correlations that make electrons heavier are left out."], "structure": {"cell": {"a": 4.15, "c": 10.535}, "sites": [["Y", "2g", 0, 0.5, 0.2558], ["Pt", "1a", 0, 0, 0], ["Pt", "1b", 0.5, 0.5, 0], ["Pt", "2g", 0, 0.5, 0.637], ["Al", "1c", 0.5, 0.5, 0.5], ["Al", "2g", 0, 0.5, 0.8677], ["Ge", "1d", 0, 0, 0.5]], "relaxed_in": "r²SCAN", "starting_structure": "a calculated one from the Alexandria database"}, "values": {"plasma_frequency_eV": 3.84, "rms_fermi_velocity_1e5_m_per_s": 5.77, "resistivity_times_mean_free_path_1e-16_ohm_m2": 19.6, "lowest_plasma_frequency_eV": 2.14, "highest_plasma_frequency_eV": 4.45, "resistivity_times_mean_free_path_along_best_axis_1e-16_ohm_m2": 14.4, "resistivity_times_mean_free_path_along_worst_axis_1e-16_ohm_m2": 70.4}, "ground_state": {"method": "r²SCAN", "program": "dft", "energy_above_hull_meV_per_atom": 55, "magnetic_order": "none"}, "notes_on_the_results": {"notes": ["The plasma frequency is 4.45 eV in the ab plane and 2.14 along c, with a root mean square of 3.84. On their own k-mesh, these sums have 0.31 states per eV and atom at the Fermi level.", "The resistivity times λ is 14.4 × 10⁻¹⁶ Ω m² in the ab plane and 70.4 along c, with a harmonic mean of 19.6."]}, "run_times": {"this_property": ["r²SCAN single point with band energies (10 atoms, 256 k-points, bands at 50 k-points): 28 s on 4 vCPUs (AMD EPYC).", "r²SCAN single point with band energies, 4 runs (10 atoms, 256 k-points): from 11 s (bands at 126 k-points) to 25 s (bands at 320 k-points) on 16 vCPUs (AMD EPYC), summing to 69 s.", "BoltzTraP2, band interpolation and Boltzmann transport, 3 runs (10 atoms, 8 bands): from 4 s (50 irreducible k-points) to 5 s (276 irreducible k-points) on 4 vCPUs (Intel Xeon), summing to 13 s.", "Together these used 21 vCPU-minutes."]}}